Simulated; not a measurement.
{"formula": "LaMg3Bi3", "space_group": "R-3", "property": "point defect", "of": {"defect": "Bi vacancy"}, "method": {"name": "HSE06 supercell at one k-point, with the atoms held where r²SCAN+rVV10 left them after a search in PBEsol, and corrected for its size", "program": "VASP 6.6.1, with our DFT code for the band gap and the permittivities, our DFT code for the step to the valence-band top, and pydefect 0.10.1 for the correction", "known_error": "Seven anion vacancies' levels were 0.5 eV from measured ones on average. Any check of this hybrid's levels against measurement, here or in the notes, used r²SCAN's step from the supercell's highest filled level to the valence-band top. None was repeated with the hybrid's own step, which is used here. That step is calculated in our DFT code, and is taken to be the same in VASP."}, "notes": ["Charges from +3 to −1 were calculated, in a supercell of 56 atoms whose images lie 12.2 Å apart. There, at one mean-value k-point, away from Γ, VASP relaxed eleven defect structures with PBEsol, and then, with r²SCAN+rVV10, the best at each charge that the defect held. A relaxation stops, often at its first step in the second functional, once it is predicted to gain under 4 meV more in the first or 8 meV in the second, and that gain is counted. One that runs out of steps may have up to 50 meV left. The size correction (after Kumagai and Oba) uses a static permittivity of 18 to 24 by axis.", "The remaining notes are on the crystal's structure and ground state.", "Without spin–orbit coupling, the gap in r²SCAN+rVV10 of a compound of Pb, Bi or Po can be far wider than the real one, as it is in PbTe and Bi₂Te₃.", "With spin–orbit coupling a gap in r²SCAN+rVV10 is usually too narrow, so it needn't be nearer the real one than the gap without."], "caution": "Some of these results are doubtful; see the notes after them.", "structure": {"cell": {"a": 8.25, "c": 22.95}, "sites": [["La", "6c", 0, 0, 0.1663], ["Mg", "18f", 0.0022, 0.3343, 0.6235], ["Bi", "18f", 0.0014, 0.3319, 0.42]], "relaxed_in": "r²SCAN+rVV10", "starting_structure": "a guess, made by putting other elements into another crystal's structure, and relaxing or resizing it with learned potentials"}, "values": {"host_band_gap_eV": 1.04, "stable_charges": [1, 0], "further_charges_may_be_stable": true, "transition_levels": [{"charges": "+1/0", "above_valence_band_eV": 0.78, "below_conduction_band_eV": 0.26}]}, "ground_state": {"method": "r²SCAN+rVV10", "program": "our DFT code", "energy_above_hull_meV_per_atom": 0, "magnetic_order": "none"}, "notes_on_the_results": {"notes": ["VASP then ran HSE06 on four of the defect's structures and on the perfect cell, with the atoms held. Those are the states that were stable in r²SCAN or might become so, and the hybrid hasn't tested any other charge. The valence-band top is the perfect cell's highest level, moved by HSE06's own step from its k-point to the true top, and the gap of 1.0 eV is HSE06's by our DFT code. These values leave out spin–orbit coupling, which narrows the ground state's gap by 0.48 eV. The step from the perfect cell's highest filled level to the valence-band top is 0.21 eV, by two HSE06 runs in our DFT code on r²SCAN+rVV10's structures: the perfect supercell at its one k-point, and the crystal's own cell on a k-mesh. Having only one k-point shifts that level, usually downwards through the exact exchange, and counting the step from it cancels that error.", "A carrier is widely spread in the hybrid. In so small a cell its exchange with itself and the size correction then make its level too deep, so that isn't settled.", "A charge of −1 isn't counted, since its last carriers are probably the band's own, which only so small a cell holds near the defect.", "As the Fermi level rises through the gap, the defect's charge seems to go from +1 to 0, then −1. (+1/0) lies 0.78 eV above the valence-band top and 0.26 eV below the conduction-band bottom. (0/−1) isn't settled, and came out 0.91 eV above the valence-band top and 0.14 eV below the conduction-band bottom.", "Counting from the valence-band top, the study from r²SCAN+rVV10's energies, in the same gap, has (+1/0) at 0.72 eV.", "At a charge of +1, its 4 nearest Mg (at first 2.91 to 2.98 Å away) move by up to 0.3 Å inwards, and its 2 nearest La (at first 3.31 Å away) move about 0.15 Å outwards. At a charge of 0, with one unpaired electron and 54% of the atoms' spin on three La, one Mg and one Bi, its 4 nearest Mg (at first 2.91 to 2.98 Å away) move by up to 0.1 Å outwards and 0.4 Å inwards, and its 2 nearest La (at first 3.31 Å away) move about 0.05 Å outwards. At a charge of −1, its 4 nearest Mg (at first 2.91 to 2.98 Å away) move by up to 0.1 Å outwards and 0.5 Å inwards, and its 2 nearest La (at first 3.31 Å away) move about 0.05 Å inwards.", "At a charge of −1 a carrier has a wide orbital, which in so small a cell gains up to 0.07 eV too much by exchange with itself, so it may be bound that much less.", "Much of the conduction-band bottom lies on La, whose 4f levels r²SCAN+rVV10 misplaces, so the defect's levels are less sure than usual."]}, "run_times": {"this_property": ["Our DFT code, r²SCAN single point, 2 runs (14 atoms): 7 s (25 k-points) and 18 s (98 k-points) on 4 vCPUs (AMD EPYC).", "Our DFT code, r²SCAN single point with band energies, 2 runs (14 atoms, 25 k-points): 8 s (bands at 32 k-points) and 15 s (bands at 44 k-points) on 16 vCPUs (AMD EPYC).", "Our DFT code, r²SCAN single point with band energies (14 atoms, 25 k-points, bands at 15 k-points): 11 s on 4 vCPUs (AMD EPYC).", "Our DFT code, HSE06 single point with band energies (14 atoms, 50 k-points, bands at 1 k-point): 2.5 min on 16 vCPUs (AMD EPYC).", "Our DFT code, r²SCAN single point with band energies (14 atoms, 50 k-points, bands at 4 k-points): 26 s on 4 vCPUs (Intel Xeon).", "Our DFT code, r²SCAN DFPT Γ-point phonons, permittivity and Born charges with their ground state (14 atoms, 4×4×4 k-mesh, 6×6×6 k-mesh for the density and further k-points of its own for the field's response): 3.4 min on 16 vCPUs (AMD EPYC).", "pydefect, finite-size charge corrections, 15 runs: 2 to 3 s each on 4 vCPUs, summing to 36 s.", "Our DFT code, HSE06 single point of the perfect supercell for the step to the valence-band top (56 atoms, 1 k-point): 94 s on 16 vCPUs (Intel Xeon).", "Our DFT code, HSE06 single point with band edges for the step to the valence-band top (14 atoms, 64 k-points): 80 s on 16 vCPUs (Intel Xeon).", "Its runs, timed or not, include those on the perfect crystal, and the semilocal search for the defect's structures."]}}